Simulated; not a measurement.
{"series": "One O atom in each repeat of the asymmetric 52.2° boundary (3 -4 0)/(2 -11 10) (Σ75) of RuAl (CsCl type)", "what_changes": "its site, of which the three lowest are chosen and the rest sampled", "about": "These values are gathered from the members' own records, and the series may have further members that aren't given here. A pair of members is compared in the methods that have both. The methods disagree on it if two put it in opposite orders, each by more than any stated margin, and it's otherwise too close to tell if one is within that margin. Signs are counted likewise. A percentage is null where the mean size is within the margin. Agreement between methods doesn't show that they're right.", "quantities": [{"quantity": "the added specific resistance at 300 K, in fΩ m²", "methods_and_checks": ["Plane-wave DFT, of one flat boundary in a small repeat, which r²SCAN relaxed from learned potentials' proposals. Clean, it has about 1.3 fΩ m² in r²SCAN. A resistance is from the Landauer transmission, and leaves out the perfect crystals' ballistic one. We found no usable measurement of what a known amount of an impurity adds to a boundary's resistance. On elemental metals' clean boundaries this method missed its lab check, as in earlier studies, since real polycrystals resisted up to several times as much. These energies haven't been compared with measurements."], "members": [{"member": "number 1 of a learned potential's 127 sites", "r²SCAN": 0.083, "PBEsol": 0.08, "LAK": 0.091}, {"member": "number 2 of a learned potential's 127 sites", "note": "The guest moved by 0.8 Å from the potential's site, and may now be at another of this series.", "r²SCAN": 0.081, "PBEsol": 0.079, "LAK": 0.089}, {"member": "number 3 of a learned potential's 127 sites", "r²SCAN": 0.114, "PBEsol": 0.11, "LAK": 0.12}, {"member": "number 16 of a learned potential's 127 sites", "r²SCAN": 0.046, "PBEsol": 0.039, "LAK": 0.051}, {"member": "number 41 of a learned potential's 127 sites", "r²SCAN": 0.136, "PBEsol": 0.131, "LAK": 0.144}, {"member": "number 66 of a learned potential's 127 sites", "r²SCAN": 0.011, "PBEsol": 0.015, "LAK": 0.008}, {"member": "number 90 of a learned potential's 127 sites", "r²SCAN": 0.268, "PBEsol": 0.233, "LAK": 0.311}, {"member": "number 115 of a learned potential's 127 sites", "r²SCAN": 0.171, "PBEsol": 0.146, "LAK": 0.201}], "agreement": {"margin": 0.02, "all methods": {"on_each_member's_sign": {"agree": 7, "disagree": 0, "too_close_to_tell": 1}, "on_each_pair's_order": {"agree": 26, "disagree": 0, "too_close_to_tell": 2}}, "PBEsol against r²SCAN": {"on_each_member's_sign": {"agree": 7, "disagree": 0, "too_close_to_tell": 1}, "on_each_pair's_order": {"agree": 26, "disagree": 0, "too_close_to_tell": 2}, "mean_difference": -0.00963, "mean_absolute_difference_as_percent_of_the_mean_size": 9.3, "mean_absolute_difference_in_changes_between_members_as_percent_of_their_mean_size": 15.3}, "LAK against r²SCAN": {"on_each_member's_sign": {"agree": 7, "disagree": 0, "too_close_to_tell": 1}, "on_each_pair's_order": {"agree": 27, "disagree": 0, "too_close_to_tell": 1}, "mean_difference": 0.0131, "mean_absolute_difference_as_percent_of_the_mean_size": 12.2, "mean_absolute_difference_in_changes_between_members_as_percent_of_their_mean_size": 17.3}}}, {"quantity": "the segregation energy from the bulk, in eV for each guest, which favours the boundary if negative", "methods_and_checks": ["Plane-wave DFT, of one flat boundary in a small repeat, which r²SCAN relaxed from learned potentials' proposals. Clean, it has about 1.3 fΩ m² in r²SCAN. A resistance is from the Landauer transmission, and leaves out the perfect crystals' ballistic one. We found no usable measurement of what a known amount of an impurity adds to a boundary's resistance. On elemental metals' clean boundaries this method missed its lab check, as in earlier studies, since real polycrystals resisted up to several times as much. These energies haven't been compared with measurements."], "members": [{"member": "number 1 of a learned potential's 127 sites", "r²SCAN": -1.89, "PBEsol": -1.89, "RPBE": -1.89}, {"member": "number 2 of a learned potential's 127 sites", "note": "The guest moved by 0.8 Å from the potential's site, and may now be at another of this series.", "r²SCAN": -1.89, "PBEsol": -1.89, "RPBE": -1.89}, {"member": "number 3 of a learned potential's 127 sites", "r²SCAN": -1.72, "PBEsol": -1.77, "RPBE": -1.75}, {"member": "number 16 of a learned potential's 127 sites", "r²SCAN": -1.01, "PBEsol": -0.97, "RPBE": -1.05}, {"member": "number 41 of a learned potential's 127 sites", "r²SCAN": -0.46, "PBEsol": -0.47, "RPBE": -0.47}, {"member": "number 66 of a learned potential's 127 sites", "r²SCAN": 0.2, "PBEsol": 0.15, "RPBE": 0.06}, {"member": "number 90 of a learned potential's 127 sites", "r²SCAN": 0.15, "PBEsol": 0.12, "RPBE": 0.1}, {"member": "number 115 of a learned potential's 127 sites", "r²SCAN": 0.47, "PBEsol": 0.41, "RPBE": 0.38}], "agreement": {"margin": 0.1, "all methods": {"on_each_member's_sign": {"agree": 6, "disagree": 0, "too_close_to_tell": 2}, "on_each_pair's_order": {"agree": 26, "disagree": 0, "too_close_to_tell": 2}}, "PBEsol against r²SCAN": {"on_each_member's_sign": {"agree": 8, "disagree": 0}, "on_each_pair's_order": {"agree": 26, "disagree": 0, "too_close_to_tell": 2}, "mean_difference": -0.02, "mean_absolute_difference_as_percent_of_the_mean_size": 3.1, "mean_absolute_difference_in_changes_between_members_as_percent_of_their_mean_size": 3.4}, "RPBE against r²SCAN": {"on_each_member's_sign": {"agree": 6, "disagree": 0, "too_close_to_tell": 2}, "on_each_pair's_order": {"agree": 26, "disagree": 0, "too_close_to_tell": 2}, "mean_difference": -0.045, "mean_absolute_difference_as_percent_of_the_mean_size": 4.6, "mean_absolute_difference_in_changes_between_members_as_percent_of_their_mean_size": 4.7}}}]}